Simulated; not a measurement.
{"step": "Al(CH3)3* → Al(CH3)2* + CH3*", "covered_by": "F*, 10 in the cell, or 9.9 a nm²", "face": "Rh(111)", "about": "Part of a network of reactions for the thermal atomic layer deposition of Rh on itself. The slab was cut from the crystal at rev-vdW-DF2's lattice (a = 3.811 Å), and is 6.6 Å thick, with its lowest 50% of atoms held. In rev-vdW-DF2's tests of this slab with Cl, CO and an adatom, a finer k-mesh than the energies' moved an energy of adsorption by up to 0.01 eV (0.6%), a wider cell (where the site was the same) by 0.04 eV (2.1%), and more held layers by 0.06 eV (3.0%), where the percentages are of those energies' mean size. The clean slab has no moment in rev-vdW-DF2, but r²SCAN+rVV10 has a magnetic state that is 3 meV an atom lower, which isn't used.", "method": "Plane-wave PAW DFT in our DFT code. rev-vdW-DF2 made the structures and vibrations, from starts that learned potentials proposed, and r²SCAN+rVV10, optB88-vdW and RPBE are single points on those structures. optB88-vdW is close kin to rev-vdW-DF2, so their agreement shows little. RPBE has no dispersion, so it binds large fragments too weakly, to the slab and to each other. A star marks what is adsorbed. Energies are electronic, with no zero-point energy unless they say so. PET-MAD ran with D3 dispersion. The slab is Rh64, with its lowest 32 atoms held, in a cell of 1.01 nm² by 25 Å, with a dipole correction. Its k-mesh is 2×2 shifted for structures and 3×3 shifted for energies, which are extrapolated from a Gaussian smearing of 0.2 eV. Each energy had a search for lower electronic states. rev-vdW-DF2's also tested for a magnet, and the other methods have spin only where it found one. In a bond or a structure the slab's atoms are marked (s) and the layer's (l), and z is from the slab's highest atom under the layer alone. Atoms count as bonded within 1.22 times the sum of their covalent radii plus 0.1 Å, and hollows of different stacking aren't told apart. Wavenumbers are with the slab held still, so by the reduced mass the stretch of a bond to one of its atoms is too low, by up to about half where that atom is much the lighter. The layer is held still too, so the stretch of a heavy atom's bond to one of its light atoms can be several times too low. The layer's copies are spectators, and whatever the equation names is added to them. Every structure has that same count, which stay whole on the slab but are arranged anew, and its energy is taken against the layer alone, as its own search arranged it, which needn't be the lowest way. What is added can squeeze the spectators into the rest of a small cell, which can cost more than on a wide face at this coverage. Only a metal atom that is added, bare or in a complex, may bond to spectators, and not if one of its ligands is their like. Any other bond to one counts as another species, and so as another step. Whether such a layer would form, or last at a process's temperature, isn't tested here. Each reactant and product is at its lowest found, in a cell of its own with the whole layer. But Al(CH3)3* was sought by landing the free molecule, so a lower form may lie behind a barrier. A path may pass through such a form, and the values still count from the given one.", "the_layer_alone_in_rev-vdW-DF2": {"copies_by_their_bonds": {"F to 2 Rh": 4, "F to 1 Rh": 3, "F to 3 Rh": 3}}, "search": "The learned potential PET-MAD began 36 scans and 80 guesses with the bonds half made, tried tops in 128 further arrangements of the spectators, and refined the lowest. DFT tried 4 of its lowest paths, and a lower one may exist. Moves between sites, of the spectators too, are taken to be faster than the step.", "known_errors": ["Against 15 barriers of small molecules on Ru, Rh, Ir and NiAl, derived from measurements (three are those of functionals that match molecular beams, one of them RPBE), the mean absolute error was 0.41 eV (46% of the mean size) in rev-vdW-DF2, 0.50 (55%) in r²SCAN+rVV10, 0.35 (39%) in optB88-vdW and 0.16 (18%) in RPBE. On average rev-vdW-DF2 put the 7 from the gas 0.56 eV (77%) too low, the 5 splittings on the surface 0.29 eV (31%) too low and the 3 recombinations 0.28 eV (22%) too high. In rev-vdW-DF2, 29 differences between them of over 0.2 eV (0.87 on average) were 58% off, and 86% had the right sign. So rev-vdW-DF2 missed our pass mark (0.2 eV and 25%, with differences under 50% off and 85% right in sign). RPBE met it. Trends between faces are barely tested. No measured case had a halogen, a precursor or a large ligand, or was on Mo or a silicide.", "In all 26 whole reactions that were checked against tabulated enthalpies (of metal halides, carbonyls and RuO₄), all four methods put the way from the gaseous precursor to the film too far uphill, by a mean 1.6 to 1.9 eV a molecule (47% to 57% of the mean size). Their spread doesn't show this error, and how it's shared among the steps is unknown.", "That check is of clean faces. Among spectators only two values were checked, water's binding among O on Ru and CO's barrier to burning among O on Rh (with 0.44 of a layer, against the measured 0.5), and the mean absolute error was 0.18 eV (20% of the mean size) in rev-vdW-DF2, 0.33 (37%) in r²SCAN+rVV10, 0.18 (21%) in optB88-vdW and 0.27 (30%) in RPBE. These are too few for a pass.", "A lower arrangement may exist. A fragment that is no step's reactant has seldom had such a start.", "Of 161 random states and tops on covered faces, a search twice as long from another seed found one lower by over 0.1 eV for 29 (18%), by 1.12 eV at most, and only a higher one for 25. It found one for 1 of the 2 that had none.", "In 14 random cases with no spin in the narrower cells, VASP's r²SCAN+rVV10 gave the saddles' heights over their two ends within 0.008 eV of this program's on average (1.0% of their mean size), and 0.04 eV at worst."], "outcome": "On the lowest proposed path DFT couldn't converge this step's saddle, so the barrier is only an estimate, which may be too high or too low. The top is no stationary point: DFT relaxed it with its reacting coordinates held where PET-MAD's path was highest, and with springs on any other bond within the adsorbate that was about to part. ", "top_above_the_free_molecule_eV": {"clean": {"rev-vdW-DF2": -2.22, "r²SCAN+rVV10": -2.64, "optB88-vdW": -2.15, "RPBE": -0.84}}, "entrance": "PET-MAD pressed the molecule through the layer onto the slab and lifted it off in several ways, and DFT relaxed only the highest point of the lowest one or two, with the height of its centre held and springs that keep its bonds from stretching far, which can raise it. A point whose layer then moved by over 0.8 Å is passed over, so the easiest way in may be lower. It lay 4.1 Å from the slab, and at -1.00 eV against the free molecule in rev-vdW-DF2. So no clear barrier over the gas was seen, but the potential may hide one further in. In rev-vdW-DF2 it takes 1.0 eV/Å to hold it there, so it's on a steep slope, and the top lies elsewhere. The layer moved by up to 0.5 Å in that relaxation, so a point further in may lie higher.", "in_rev-vdW-DF2": {"apart": {}, "at_the_top": {"bonds_to_the_slab_Å": {"Al1–Rh(s)": [2.82, 2.87], "C2–Rh(s)": [2.14], "C6–Rh(s)": [2.14]}, "own_bonds_Å": {"Al1–C2": 2.38, "Al1–C6": 2.42, "Al1–C10": 1.95}, "bader_charge_e": 1.55, "bader_charges_e": {"Al1": 2.4, "C2": -0.41, "C6": -0.41, "C10": -0.69}, "work_function_eV": {"the_layer_alone": 7.8, "with_it": 6.83}, "wavenumbers_cm-1": "51 70 95 132 180 231 237 252 267 317 335 405 405 426 624 657 664 681 694 743 744 1169 1193 1220 1321 1325 1342 1375 1398 1399 2650 2793 2890 2891 2943 2999 3002 3018 3033", "to_the_nearest_spectators_Å": ["Al1–F(l) 1.80", "Al1–F(l) 1.80", "H8–F(l) 2.06"], "structure_Å": "Al1 0.00 0.00 2.52; C2 -2.32 0.03 2.01; H3 -2.16 -0.93 2.52; H4 -2.06 0.96 2.54; H5 -3.44 0.11 2.03; C6 2.34 0.03 1.93; H7 3.47 0.07 1.93; H8 2.18 -0.91 2.47; H9 2.13 0.97 2.46; C10 0.11 -0.02 4.46; H11 0.53 0.93 4.84; H12 -0.88 -0.16 4.90; H13 0.75 -0.85 4.80; Rh(s) 1.34 -0.03 0.03; Rh(s) -1.47 -0.02 0.05; F(l) -0.02 -1.75 2.10; F(l) -0.01 1.75 2.09; F(l) 2.74 -2.79 1.84"}}, "notes": ["Al(CH3)3* has no energy on this layer, as no state was found in which both stay whole, with no bond between them that would count as another species."], "run_times": ["a search for a fragment's layers with the learned potential PET-MAD (88 atoms): 1,709 s on 16 vCPUs (AMD EPYC).", "anneals by molecular dynamics, and relaxations with a learned potential, and not DFT (74 atoms): 104 s on one shared H100.", "relaxations with a learned potential, and not DFT (74 atoms): 1 s on one shared H100.", "rev-vdW-DF2 relaxation of a slab in our DFT code, 4 runs (74 atoms): 43 to 80 s each on 16 vCPUs (AMD EPYC).", "rev-vdW-DF2 single point on a slab in our DFT code, with a search for lower electronic states, 4 runs (74 to 87 atoms): 21 to 682 s each on 16 vCPUs (AMD EPYC, Intel Xeon).", "a search for a fragment's poses with the learned potential PET-MAD (77 atoms): 932 s on 16 vCPUs (AMD EPYC).", "a search for a step's saddles with the learned potential PET-MAD, 2 runs (77 to 87 atoms): 1,251 to 5,341 s each on 16 vCPUs (AMD EPYC, Intel Xeon).", "a search for a fragment's poses among spectators with the learned potential PET-MAD (87 atoms): 895 s on 16 vCPUs (AMD EPYC).", "rev-vdW-DF2 search for a saddle and its ends in our DFT code, with the learned potential PET-MAD choosing the steps (87 atoms): 4,901 s on 16 vCPUs (Intel Xeon).", "r²SCAN+rVV10 single point on a slab in our DFT code, with a search for lower electronic states, 2 runs (74 to 87 atoms): 402 to 460 s each on 16 vCPUs (Intel Xeon).", "optB88-vdW single point on a slab in our DFT code, with a search for lower electronic states, 2 runs (74 to 87 atoms): 104 to 128 s each on 16 vCPUs (Intel Xeon).", "RPBE single point on a slab in our DFT code, with a search for lower electronic states, 2 runs (74 to 87 atoms): 83 to 115 s each on 16 vCPUs (Intel Xeon).", "rev-vdW-DF2 force constants of an adsorbate by finite differences in our DFT code, 3 runs (87 atoms): 946 to 1,081 s each on 16 vCPUs (Intel Xeon)."]}